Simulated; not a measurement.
{"formula": "Tl3AcU2Te6", "space_group": "C2/m", "property": "effective masses", "method": {"name": "r²SCAN+rVV10 without spin–orbit coupling or phonons, as the bare bands' conductivity masses, averaged over each edge's carriers at 300 K", "program": "Our DFT code and BoltzTraP2 26.3.1", "known_error": "We have no test on magnets or on f bands, whose masses depend strongly on the functional."}, "notes": ["A carrier's mass is the harmonic mean over directions.", "The distance to the next band is the least at one k-point, among the states within 0.1 eV of the edge.", "The moments are held in their order, which a real crystal may have lost at 300 K. Another order, even of nearly the same energy, can halve or double a heavy mass.", "Values are capped at 50 mₑ. A heavier mass is only rough, and the interpolation's noise can make it far too light.", "In reality an actinide's 5f bands are much changed by spin–orbit coupling and by correlation, which are left out, so the figures for any edge that is made of them are only a rough guide.", "The remaining notes are on the crystal's structure and ground state.", "A partly filled 5f shell has several states in r²SCAN, and a calculation can end in one that is up to 0.1 eV per atom above the lowest, with another gap and another ranking of the magnetic orders.", "The ground state's moments on uranium are the spins alone, without the orbital moments that spin–orbit coupling brings. The real moments on uranium, and their order, may be quite different, or they may vanish.", "The ground state's band edges weren't searched for again with spin–orbit coupling, so its gap with that may be too wide. The ground state's two gaps alone don't show whether spin–orbit coupling has inverted the bands.", "With moments on an open 5f shell, the gap in r²SCAN+rVV10 was typically one to two thirds of HSE06's in our tests, both without spin–orbit coupling, which may narrow them.", "With spin–orbit coupling a gap in r²SCAN+rVV10 is usually too narrow, unless the bands are inverted, so it needn't be nearer the real one than the gap without.", "r²SCAN+rVV10 can choose the wrong magnetic order, or give one to a crystal that really has none."], "caution": "Some of these results are doubtful; see the notes after them.", "structure": {"cell": {"a": 7.962, "b": 13.78, "c": 8.526, "beta": 108.13}, "sites": [["Tl", "2a", 0, 0, 0], ["Tl", "4g", 0, 0.337, 0], ["Ac", "2d", 0, 0.5, 0.5], ["U", "4h", 0, 0.1674, 0.5], ["Te", "4i", 0.2277, 0, 0.7228], ["Te", "8j", 0.2509, 0.173, 0.2729]], "relaxed_in": "r²SCAN+rVV10", "starting_structure": "a calculated one from the Alexandria database"}, "values": {"electron_mass_mₑ": 0.5, "electron_masses_by_direction_mₑ": {"along a": 0.29, "along b": 0.4, "normal to the ab plane": 22}, "electron_density_of_states_mass_mₑ": 2.2, "effective_density_of_conduction_states_at_300_K_per_cm3": 8e+19, "distance_to_the_next_conduction_band_of_its_spin_eV": 0.01, "hole_mass_mₑ": 2.0, "hole_masses_by_direction_mₑ": {"along a": 1.3, "along b": 1.3, "normal to the ab plane": "over 50"}, "hole_density_of_states_mass_mₑ": 6.5, "effective_density_of_valence_states_at_300_K_per_cm3": 4.2e+20, "distance_to_the_next_valence_band_of_its_spin_eV": 0.0}, "ground_state": {"method": "r²SCAN+rVV10", "program": "our DFT code", "energy_above_hull_meV_per_atom": 15, "magnetic_order": "antiferromagnetic"}, "repeats": [{"of": "a calculation of effective masses", "report": ["Carrier masses, on the structure that our DFT code relaxed, by BoltzTraP2 on VASP's bands in r²SCAN+rVV10 without spin–orbit coupling, whose gap is 0.53 eV. They are averaged over the carriers in all of a band edge's valleys at 300 K, with one relaxation time.", "Electrons: 0.30 mₑ along a, 0.40 along b and 25.1 normal to the ab plane, with a harmonic mean of 0.51. Their density-of-states mass, with all bands and valleys, is 2.10 mₑ. At the edge's own wavevector, the next band of its spin lies 0.40 eV higher. Among the states within 0.1 eV of the edge, that vertical distance falls to about 0.03 eV.", "Holes: 1.27 mₑ along a, 1.32 along b and over 140 normal to the ab plane, with a harmonic mean of 1.94. Their density-of-states mass, with all bands and valleys, is 6.23 mₑ. At the edge's own wavevector, the next band of its spin lies 0.12 eV lower. Among the states within 0.1 eV of the edge, that vertical distance falls to zero.", "A mass over 50 mₑ is only rough, and the interpolation's noise can make it far too light.", "The magnetic cell is twice as large as the crystal's primitive cell. That folds the bands, so the next band can be the same one, brought from another wavevector.", "Each run chooses its own uniform k-mesh, which here has 75 points, so part of any difference from another run may be the mesh's.", "In reality an actinide's 5f bands are much changed by spin–orbit coupling and by correlation, which are left out, so the figures for any edge that is made of them are only a rough guide."], "run_times": {"this_calculation": ["BoltzTraP2, band interpolation and Boltzmann transport (24 atoms, 20 bands, 680 irreducible k-points): 34 s on 4 vCPUs (AMD EPYC)."]}}], "notes_on_the_results": {"notes": ["Holes: 1.29 mₑ along a, 1.33 along b and over 150 normal to the ab plane, with a harmonic mean of 1.95. Their density-of-states mass, with all bands and valleys, is 6.55 mₑ. At the edge's own wavevector, the next band of its spin lies 0.14 eV lower. Among the states within 0.1 eV of the edge, that vertical distance falls to zero.", "HSE06 puts a band edge in another valley, so the masses may differ from these.", "The magnetic cell is twice as large as the crystal's primitive cell. That folds the bands, so the next band can be the same one, brought from another wavevector."]}, "run_times": {"this_property": ["Our DFT code, r²SCAN+rVV10 single point with band energies, 6 runs (24 atoms, 50 k-points, spin-polarised): from 94 s (bands at 24 k-points) to 15 min (bands at 320 k-points) on 16 vCPUs, summing to 55 min.", "BoltzTraP2, band interpolation and Boltzmann transport (24 atoms, 22 bands, 696 irreducible k-points): 28 s on 4 vCPUs (AMD EPYC).", "Together these used 15 vCPU-hours."]}}